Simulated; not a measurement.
{"formula": "C26H34Cl2N6O4", "space_group": "P-1", "property": "orbital make-up of the electronic states", "method": {"name": "r²SCAN+rVV10, with Löwdin's projections of the states", "program": "our DFT code", "known_error": "In our tests on 61 crystals, our DFT code and VASP agreed within 0.05 eV on a centre and 1 point on a share nine times in ten, but another choice of orbitals often changes a share by 10 to 60% of itself, and typically moves a centre by 0.1 eV, or by 0.3 for an early metal's d and 0.7 for a metal's p."}, "notes": ["Our DFT code projects the states on free atoms' orbitals, made orthogonal by Löwdin's method, and our own script averages over energy, so counts and shares are approximate.", "A shell's centre is the mean energy of the middle 80% of its filled states, over all its element's atoms, and its marks are the means around their 10% and 90% points. Its count includes its share of the bonds, so a formally empty shell has one too.", "What a shell has below the lowest energy that is counted, as in the 2s bands of N, O and F, is left out, so its count can be short.", "Energies are from the valence-band top, and states are counted down to −12 eV. A shell may have gaps between its marks, so its centre is a mean and needn't be a level. Weight in a distant band can pull a mark far out, and the centre too.", "The shares of the highest filled and the lowest empty state are means over any states that are degenerate with them. Those within 0.3 eV can differ, since a flatter band nearby can outweigh that state.", "The rest of the states lies in shells that aren't named, such as most elements' outer s, or in no orbital, as between the atoms.", "The remaining notes are on the crystal's structure and ground state.", "In a crystal of molecules, the gap in r²SCAN+rVV10 was typically 35 to 45% narrower than by G₀W₀ in our tests."], "values": {"filled_shells": {"C 2p": {"electrons_per_atom": 2.8, "centre_eV": -4.82, "lower_mark_eV": -9.6, "upper_mark_eV": -0.9}, "H 1s": {"electrons_per_atom": 0.6, "centre_eV": -6.04, "lower_mark_eV": -9.6, "upper_mark_eV": -3.1}, "O 2p": {"electrons_per_atom": 5.0, "centre_eV": -3.88, "lower_mark_eV": -7.6, "upper_mark_eV": -1.5}, "N 2p": {"electrons_per_atom": 3.7, "centre_eV": -4.81, "lower_mark_eV": -9.3, "upper_mark_eV": -0.6}, "Cl 3p": {"electrons_per_atom": 5.7, "centre_eV": -1.18, "lower_mark_eV": -1.9, "upper_mark_eV": -0.9}}, "shares_within_0.3_eV_of_the_valence_band_top_percent": {"C 2p": 88, "N 2p": 10, "Cl 3p": 1, "O 2p": 1, "the rest": 1}, "shares_within_0.3_eV_of_the_conduction_band_bottom_percent": {"C 2p": 78, "N 2p": 18, "the rest": 4}, "shares_of_the_highest_filled_state_percent": {"C 2p": 90, "N 2p": 9, "O 2p": 1}, "shares_of_the_lowest_empty_state_percent": {"C 2p": 66, "N 2p": 29, "the rest": 4}}, "structure": {"cell": {"a": 7.461, "b": 9.657, "c": 10.201, "alpha": 69.79, "beta": 71.89, "gamma": 82.55}, "sites": [["C", "2i", 0.0236, 0.0336, 0.2283], ["C", "2i", 0.0308, 0.8839, 0.2679], ["C", "2i", 0.1261, 0.2764, 0.0435], ["C", "2i", 0.133, 0.1213, 0.0887], ["C", "2i", 0.1452, 0.8107, 0.1697], ["C", "2i", 0.1516, 0.6564, 0.2057], ["C", "2i", 0.2384, 0.3545, 0.9091], ["C", "2i", 0.2535, 0.0524, 0.9903], ["C", "2i", 0.2563, 0.8937, 0.0298], ["C", "2i", 0.2613, 0.593, 0.1046], ["C", "2i", 0.3589, 0.2763, 0.8219], ["C", "2i", 0.3638, 0.6853, 0.9685], ["C", "2i", 0.4544, 0.0047, 0.5758], ["H", "2i", 0.0509, 0.1834, 0.6258], ["H", "2i", 0.0644, 0.9095, 0.6984], ["H", "2i", 0.0317, 0.3315, 0.1161], ["H", "2i", 0.075, 0.2665, 0.3608], ["H", "2i", 0.0681, 0.5893, 0.3117], ["H", "2i", 0.2555, 0.3047, 0.3839], ["H", "2i", 0.2356, 0.474, 0.8684], ["H", "2i", 0.2679, 0.4744, 0.1294], ["H", "2i", 0.2977, 0.4751, 0.5019], ["H", "2i", 0.3163, 0.0692, 0.3425], ["H", "2i", 0.3227, 0.8834, 0.4283], ["H", "2i", 0.3544, 0.0979, 0.5738], ["H", "2i", 0.381, 0.9038, 0.6492], ["H", "2i", 0.4531, 0.335, 0.7168], ["H", "2i", 0.4506, 0.6384, 0.8859], ["H", "2i", 0.4776, 0.3822, 0.4509], ["H", "2i", 0.4756, 0.9549, 0.2615], ["O", "2i", 0.2103, 0.2454, 0.3397], ["O", "2i", 0.3402, 0.3864, 0.4746], ["N", "2i", 0.3661, 0.1307, 0.86], ["N", "2i", 0.3636, 0.8307, 0.9313], ["N", "2i", 0.402, 0.9749, 0.3603], ["Cl", "2i", 0.2231, 0.6658, 0.5845]], "relaxed_in": "r²SCAN+rVV10", "starting_structure": "a measured one from the Crystallography Open Database"}, "ground_state": {"method": "r²SCAN+rVV10", "program": "our DFT code", "energy_above_hull_meV_per_atom": 140, "magnetic_order": "none"}, "notes_on_the_results": {"notes": ["The remaining notes are on the crystal's structure and ground state.", "Its volume ends 8% smaller than in the measured structure from which it began. The calculation leaves out thermal and zero-point expansion."]}, "run_times": {"this_property": ["Our DFT code, r²SCAN+rVV10 single point with density of states (72 atoms, 36 k-points, 288-point k-mesh for the density of states): 4.3 min on 16 vCPUs (Intel Xeon)."]}}